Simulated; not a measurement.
{"formula": "NaAg2RhF8", "space_group": "P-1", "property": "band gap", "method": {"name": "HSE06, without phonons or spin–orbit coupling", "program": "dft", "known_error": "In our one test on a magnet of a 4d or 5d metal HSE06's gap was about 2 eV wider than the measured one, and in 44 magnetic insulators of 3d metals it missed by 0.7 eV on average."}, "notes": ["Whether the gap is direct is judged in the zone of the magnetic cell, which is twice as large as the crystal's primitive cell and folds its bands.", "An atomic sphere holds only a third to three quarters of a 4d or 5d ion's spin.", "The remaining notes are on the crystal's structure and ground state.", "r²SCAN can choose the wrong magnetic order, or give one to a crystal that really has none."], "caution": "The crystal's structure or ground state is in some doubt; see the notes after the results.", "structure": {"cell": {"a": 5.002, "b": 5.094, "c": 6.908, "alpha": 89.85, "beta": 89.6, "gamma": 85.41}, "sites": [["Na", "1a", 0, 0, 0], ["Ag", "2i", 0.4989, 0.5003, 0.2504], ["Rh", "1b", 0, 0, 0.5], ["F", "2i", 0.1477, 0.1987, 0.2956], ["F", "2i", 0.148, 0.1994, 0.702], ["F", "2i", 0.3186, 0.745, 0.4999], ["F", "2i", 0.3448, 0.7159, 0.9993]], "relaxed_in": "r²SCAN", "starting_structure": "a calculated one from the Alexandria database"}, "values": {"band_gap_eV": 0.7, "gap_type": "direct", "least_direct_gap_eV": 0.7, "sizes_of_the_largest_moments_within_atomic_spheres_μB": {"Rh": 0.61, "Ag": 0.31, "F": 0.15}}, "ground_state": {"method": "r²SCAN", "program": "dft", "energy_above_hull_meV_per_atom": 32, "band_gap_eV": 0.07, "magnetic_order": "antiferromagnetic", "kind_of_order_is_decided_in_this_method": false}, "notes_on_the_results": {"notes": ["The remaining notes are on the crystal's structure and ground state.", "The crystal's structure is within 0.1 Å of space group P2/m.", "The crystal's relaxation began in space group Cmmm with 12 atoms in the primitive cell, and didn't keep that symmetry.", "The magnetic order is undecided, since the lowest states are too close to rank with confidence.", "The ground state leaves out spin–orbit coupling, which is strong on Rh, and can change or remove the moments, and with them the order and any gap."]}, "run_times": {"this_property": ["HSE06 single point with band energies, 4 runs (24 atoms, 24 k-points, spin-polarised): from 90 s to 2.3 min (both of those: bands at 6 k-points) on 16 vCPUs (Intel Xeon), summing to 7.8 min.", "PBEsol+U single point, 4 runs (24 atoms, 12 k-points, spin-polarised): 18 to 33 s each on 4 vCPUs (Intel Xeon), summing to 96 s.", "PBEsol+U search for the lowest filling of the orbitals (24 atoms, 12 k-points, spin-polarised, light settings): 2.7 min on 4 vCPUs (Intel Xeon).", "PBEsol+U single point (24 atoms, 12 k-points, spin-polarised): 51 s on 4 vCPUs (Intel Xeon).", "Together these used 2.4 vCPU-hours."]}}